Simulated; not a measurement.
{"formula": "BaZn2(AsO4)2", "space_group": "P2_1/c", "property": "band gap under pressure", "method": {"name": "r²SCAN, from cells of slightly less and more volume with the shape and atoms relaxed, at 0 K", "program": "dft", "known_error": "In our tests of r²SCAN on nine mostly stiff crystals without moments, the gap's dE/d ln V was on average 1.0 eV from the measured one and its dE/dP 7 meV per GPa, though a soft crystal's error per GPa can be many times that."}, "notes": ["The remaining notes are on the crystal's structure and ground state.", "The gap in r²SCAN is typically 20 to 30% too narrow, by our tests."], "structure": {"cell": {"a": 8.831, "b": 10.027, "c": 9.405, "beta": 91.41}, "sites": [["Ba", "4e", 0.2491, 0.0855, 0.1097], ["Zn", "4e", 0.0804, 0.6857, 0.0568], ["Zn", "4e", 0.4291, 0.0758, 0.7194], ["As", "4e", 0.0598, 0.0861, 0.7431], ["As", "4e", 0.4476, 0.7007, 0.067], ["O", "4e", 0.0093, 0.0638, 0.3076], ["O", "4e", 0.06, 0.1958, 0.6081], ["O", "4e", 0.0547, 0.6308, 0.6226], ["O", "4e", 0.2364, 0.08, 0.8174], ["O", "4e", 0.282, 0.6424, 0.0018], ["O", "4e", 0.4195, 0.1942, 0.5594], ["O", "4e", 0.4383, 0.6381, 0.6206], ["O", "4e", 0.4903, 0.1032, 0.2959]], "relaxed_in": "r²SCAN", "starting_structure": "a measured one from the Crystallography Open Database"}, "values": {"gap_slope_with_pressure_meV_per_GPa": 39.2, "gap_slope_with_log_volume_eV": -2.02, "least_direct_gap_slope_with_log_volume_eV": -2.02, "hydrostatic_bulk_modulus_GPa": 51.6}, "ground_state": {"method": "r²SCAN", "program": "dft", "energy_above_hull_meV_per_atom": 0, "band_gap_eV": 3.88, "magnetic_order": "none"}, "notes_on_the_results": {"notes": ["With 2% less and more volume (steps of 0.02 in ln V), and the shape and atoms relaxed, the pressure changes by +0.94 and −1.12 GPa, which is a bulk modulus of 51.6 GPa. Each 1% of volume changes a by 0.04%, b by 0.26% and c by 0.71%, and the angles too.", "The r²SCAN gap changes by +38 meV when squeezed and by −43 meV when stretched, so dE/d ln V is −2.02 eV and dE/dP is 39.2 meV per GPa.", "The gap stays direct, so the least direct gap has nearly the same slope."]}, "run_times": {"this_property": ["r²SCAN relaxation in a fixed cell, 9 runs (52 atoms, 54 k-points): from 47 s (3 steps) to 78 s (6 steps) on 16 vCPUs (AMD EPYC), summing to 9.8 min.", "r²SCAN single point with band energies, 3 runs (52 atoms, 16 k-points): from 22 s (bands at 22 k-points) to 38 s (bands at 56 k-points) on 16 vCPUs (AMD EPYC), summing to 84 s.", "Together these used 3.0 vCPU-hours."]}}